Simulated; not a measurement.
{"formula": "CaMg2Ag2Sn2", "space_group": "R-3m", "property": "surface energy and work function", "of": {"face": "(0 1 -1 2)", "terminations": ["Ca, with Ag at 0.48 Å beneath it as cut", "Ag, with Mg at 0.58 Å beneath it as cut"]}, "method": {"name": "r²SCAN on a slab", "program": "dft", "known_error": "In our r²SCAN tests, work functions were 0.2 eV too low on average and up to 0.7 (37 faces of 16 crystals), and five elements' mean surface energies within 21% of measurement; compounds' are untested."}, "notes": ["The surface stress is rough: in our test on one face of a metal, it went from 0.8 to 1.9 N/m with the mesh and the thickness.", "The cut breaks 9.6 Mg–Ag (2.84 Å), 7.2 Ca–Ag (3.80 Å), 7.2 Ca–Sn (3.33 Å), 4.8 Ag–Sn (2.81 Å), 4.8 Mg–Sn (3.12 Å), 2.4 Ag–Ag (3.15 Å), 2.4 Ca–Mg (3.48 Å) and 2.4 Mg–Mg (3.10 Å) bonds per nm², for the two new faces together.", "The slab's two sides differ, so its energy and stress are their means, and any pair of numbers is in the order of the terminations.", "The slab is bare and stoichiometric. A learned potential (PET-OMat) chose its cut and starting positions, from which r²SCAN relaxed it, with its middle held. A reconstruction may have been missed, and no other thickness was tried.", "The values leave out spin–orbit coupling."], "values": {"mean_surface_energy_J_per_m2": 0.91, "work_function_eV": [2.86, 3.99], "mean_tensile_surface_stress_averaged_over_directions_N_per_m": 0.0, "outer_atoms_move_out_from_slab_middle_A": [{"Ca": -0.5}, {"Ag": -0.16}]}, "structure": {"cell": {"a": 4.696, "c": 25.384}, "sites": [["Ca", "3a", 0, 0, 0], ["Mg", "6c", 0, 0, 0.1373], ["Ag", "6c", 0, 0, 0.4379], ["Sn", "6c", 0, 0, 0.2572]], "relaxed_in": "r²SCAN", "starting_structure": "a calculated one from the Alexandria database", "slab": {"atoms": 28, "thickness_A": 15.5, "surface_cell": {"a": 4.7, "b": 8.89, "gamma": 90.0}}}, "ground_state": {"method": "r²SCAN", "program": "dft", "energy_above_hull_meV_per_atom": 15, "magnetic_order": "none"}, "notes_on_the_results": {"notes": ["Another cut of this face gives 0.88 J/m²."]}, "run_times": {"this_property": ["The learned potential PET-OMat, first guess at the structure, which DFT may not use (7 atoms): 8 s on 4 vCPUs (AMD EPYC).", "The learned potential PET-OMat, screening and relaxations of candidate slabs, 3 runs (at most 112 atoms): from 71 s (1 face) to 8.2 min (14 faces) on 16 vCPUs, summing to 11 min.", "r²SCAN relaxation in a fixed cell, 6 runs (cell with vacuum): from 18 s (14 atoms, 64 k-points, 5 steps) to 3.2 min (56 atoms, 20 k-points, 6 steps) on 16 vCPUs, summing to 12 min.", "r²SCAN single point, 2 runs: 43 s (14 atoms, 144 k-points, cell with vacuum) and 46 s (7 atoms, 1,152 k-points) on 4 vCPUs (Intel Xeon).", "r²SCAN single point, 10 runs: from 39 s (7 atoms, 1,428 k-points) to 3.9 min (56 atoms, 42 k-points, cell with vacuum) on 16 vCPUs, summing to 19 min.", "Together these used 11 vCPU-hours.", "These runs were for 6 cuts of its faces together."]}}